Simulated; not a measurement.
{"formula": "CaBiMgO4", "space_group": "Imma", "property": "plasma frequency and Fermi velocity", "method": {"name": "r²SCAN", "program": "The DFT code and BoltzTraP2 26.3.1", "known_error": "In our tests on 28 metals, its plasma frequencies missed the measured ones by 13% in the median and were mostly too high, most of all in the magnets Fe and FeSn, at 1.7 and 2.6 times the measured."}, "notes": ["BoltzTraP2 interpolated the bands from 428 irreducible k-points. The sums over the Fermi surface are at 300 K, without spin–orbit coupling. The plasma frequency is Drude's, unscreened. All electrons are taken to have one mean free path λ, which isn't calculated. Correlations that make electrons heavier are left out."], "caution": "Some of these results are doubtful; see the notes after them.", "structure": {"cell": {"a": 6.532, "b": 6.873, "c": 8.967}, "sites": [["Ca", "4e", 0, 0.25, 0.6326], ["Bi", "4a", 0, 0, 0], ["Mg", "4c", 0.25, 0.25, 0.25], ["O", "8h", 0, 0.0385, 0.244], ["O", "8i", 0.2226, 0.25, 0.0118]], "relaxed_in": "r²SCAN", "starting_structure": "a calculated one from the Alexandria database"}, "values": {"plasma_frequency_eV": 1.33, "rms_fermi_velocity_1e5_m_per_s": 2.05, "resistivity_times_mean_free_path_1e-16_ohm_m2": 60.1, "lowest_plasma_frequency_eV": 0.97, "highest_plasma_frequency_eV": 1.63, "resistivity_times_mean_free_path_along_best_axis_1e-16_ohm_m2": 44.2, "resistivity_times_mean_free_path_along_worst_axis_1e-16_ohm_m2": 99.7}, "ground_state": {"method": "r²SCAN", "program": "dft", "energy_above_hull_meV_per_atom": 141, "magnetic_order": "none"}, "notes_on_the_results": {"notes": ["The plasma frequency is 1.63 eV along b, 1.32 along c and 0.97 along a, with a root mean square of 1.33. On their own k-mesh, these sums have 0.23 states per eV and atom at the Fermi level.", "The resistivity times λ is 44.2 × 10⁻¹⁶ Ω m² along b, 58.0 along c and 99.7 along a, with a harmonic mean of 60.1.", "In this method it has few carriers, whose number rests on a slight overlap of the bands, so these figures are only rough.", "The remaining notes are on the crystal's structure and ground state.", "By the formula's charges, its Bi has a partly filled s shell, so in the real crystal those ions may split into two valences and open a gap. In our tests BaBiO₃, SrBiO₃ and BiO₂ were metals with one Bi site, but had gaps in lower forms with two."]}, "run_times": {"this_property": ["r²SCAN single point with band energies, 5 runs (14 atoms, 6×6×6 k-mesh): from 9 s (bands at 171 k-points) to 24 s (bands at 320 k-points) on 16 vCPUs, summing to 74 s.", "BoltzTraP2, band interpolation and Boltzmann transport, 3 runs (14 atoms, 2 bands): from 2 s (64 irreducible k-points) to 2 s (428 irreducible k-points) on 4 vCPUs (AMD EPYC), summing to 6 s.", "Together these used 20 vCPU-minutes."]}}